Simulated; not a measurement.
{"title": "First ligand exchange, on hydroxylated α-Al₂O₃(0001), with 5.1 terminal OH and 5.1 bridging OH per nm²: InMe₃ binds at O–H and loses Me as CH₄", "sort": "first ligand exchange", "process": "Steps of this sort occur in a precursor's half-cycle of atomic layer deposition. These molecules and this surface are one of many combinations that were calculated for comparison, and need not be a working process.", "equation": "O–H* + InMe₃ → O–InMe₂* + CH₄", "notation": "A star marks what is bound to the surface. Me is methyl.", "surface": "hydroxylated α-Al₂O₃(0001), with 5.1 terminal OH and 5.1 bridging OH per nm²", "molecules": ["InMe₃, trimethylindium (TMIn)", "CH₄, methane"], "series": [{"series": "on several surfaces: InMe₃ binds at X–H and loses Me as CH₄", "what_changes": "the surface", "here": "hydroxylated α-Al₂O₃(0001), with 5.1 terminal OH and 5.1 bridging OH per nm²"}, {"series": "on hydroxylated α-Al₂O₃(0001), with 5.1 terminal OH and 5.1 bridging OH per nm²: MMe₃ binds at O–H and loses Me as CH₄", "what_changes": "the central atom M", "here": "In"}], "method": {"slab": "The slab was cut from the bulk crystal, with 4 Al–O₃–Al layers, of which the lowest is held. Water was split on it, at places that were sought with the learned potential PET-MAD and ranked in r²SCAN+rVV10. Its back has the same ending, which is held too. The cell has r²SCAN+rVV10's own lattice constants. For this record DFT relaxed all but the 56 held atoms of the slab's 182 (Al₅₆H₂₈O₉₈), in a periodic cell of 12.58 by 12.58 Å at 120° (1.37 nm²) that is 27.5 Å high. Any DFT that went into making the slab beforehand, as for its lattice constants, was done in our DFT code, another plane-wave PAW code.", "dft": "Plane-wave PAW DFT in VASP 6.6.1, with a cutoff of 500 eV, the Γ point alone, Gaussian smearing of 0.01 eV and a dipole correction. Each gas is one molecule in a box, at the same cutoff. The PAW datasets are VASP's Al, C_GW_new, H_GW, In_d and O_GW_new, whose projectors are applied in real space on slabs. Structures were converged on r²SCAN+rVV10's own forces, to 0.03 eV/Å unless a doubt says otherwise, by our optimiser, in which a learned potential only chooses the next point. Each energy is then a single point from a fresh start, with its total moment held at a whole number. Where a closed shell on a slab had orbitals that polarise easily, or a narrow gap, a start with opposed moments was tried too, and a triplet if that won, if the gap was narrow or, in r²SCAN+rVV10, if one atom had filled and empty levels close together. A molecule with a small gap was tried at other total moments. Other methods began from r²SCAN+rVV10's moments, and on a slab kept an open shell's total. The lowest state is given, and that search can miss a lower one. The values in HSE06-D3(BJ), rev-vdW-DF2 and RPBE are such single points on r²SCAN+rVV10's structures, and not those methods' own minima or saddles. RPBE has no dispersion term, so can put a state that dispersion binds, as it does a large adsorbed molecule, far too high. Short launches in RPBE start each run, seed its spins, and print the charges of r²SCAN+rVV10's orbitals, which they then hold still. Their energies and forces, of which VASP can warn, aren't used.", "search": "Paths were searched with the potential PET-MAD (PET-MAD-S 1.6, learned from r²SCAN without spin), with D3(BJ) added. From 26 choices of reacting atoms it relaxed 204 poses with the bonds half made, tried to climb from 32 of them to saddles, and drove the bonds from 20 other starts, and found 34 paths, repeats included. The choices were of these sorts: at an OH bonded to one Al, with that group's own hydrogen; at an OH bonded to three Al, with that group's own hydrogen; at an OH bonded to three Al, with the proton of a neighbour, an OH bonded to one Al; at an OH bonded to one Al, with the proton of a neighbour, an OH bonded to three Al; at an O atom bonded to three Al, with the proton of a neighbour, an OH bonded to three Al; at an OH bonded to three Al, with that group's own hydrogen, from a start that also touches an O atom bonded to three Al; at an OH bonded to one Al, with that group's own hydrogen, from a start that also touches an O atom bonded to three Al; at an OH bonded to three Al, with that group's own hydrogen, from a start that also touches an OH bonded to one Al. A second learned potential made 173 further searches for saddles and relaxed 200 poses of the adsorbed gas. 7 of the lowest paths were then tried in DFT. The record gives one that runs downhill from the gas if there is one, and otherwise the lowest, preferring those without side reactions. Each saddle has a negative curvature in DFT, and was followed down on both sides. A lower path, or another reaction altogether, may exist. Any barrier between the gas and the path's start wasn't searched for in DFT.", "zero_point_terms": "They are harmonic, from the vibrations of 20 atoms at and around the reacting bonds, with all the others held. Each is for r²SCAN+rVV10's own states, and needn't suit a method whose value is between others. DFT's are from central differences of 0.03 Å, which soften the turning of an X–H, so that a free H₂'s or HF's reads up to about 200i cm⁻¹. "}, "known_errors": ["This sort of step missed our check against measurements. Against 4 measured apparent activation energies, of silanes with silica's OH and of water with Al–CH₃, with zero-point terms added, r²SCAN+rVV10 was off by 0.27 eV on average (31% of their mean size), and too low in 2. On the same structures the error was 0.26 eV (30%) in HSE06-D3(BJ), 0.28 eV (33%) in rev-vdW-DF2, 0.48 eV (56%) in RPBE. Of 5 differences over 0.3 eV between those cases, r²SCAN+rVV10 had the right sign in 3, and was off by 0.45 eV (55%) on average. One reference was measured in supercritical CO₂, and one is our slope through two measured rates. No barrier of a metal precursor, or on a nitride, was checked. As a rough test of energies, one molecule's ligand exchanges in r²SCAN+rVV10 released this share of a whole cycle's measured heat, which includes the film's condensation: 72% for Al₂O₃. These checks, and any counts of repeated searches, are from calculations in our DFT code, another code. On our DFT code's structures for 81 cases, VASP's barriers and energies differed from that code's by a mean 0.016 eV in r²SCAN+rVV10 (1.4% of their mean size), by 0.009 eV or less in HSE06-D3(BJ) and RPBE (under 1%), and by 0.031 eV in rev-vdW-DF2 (3%). In the 38 quickest of 64 cases that were repeated whole, r²SCAN+rVV10's values differed by a median 0.013 eV (1%). But three of those searches ended with another path or site, and had values up to fourfold, or 1.5 eV, apart.", "In 97 random steps of this kind, searched with one potential, a second search with twice the tries found a path more than 0.1 eV lower, or one with no barrier, in 16, where barriers averaged 0.9 eV. Three slower ones hadn't ended, and neither search can find a mechanism that wasn't among its routes.", "In our DFT code, a finer k-mesh moved barriers and reaction energies by under 0.01 eV on average (under 1%), and by 0.17 eV at most.", "Energies are electronic ones, extrapolated to no smearing, with no zero-point, thermal or entropy terms and no spin–orbit coupling. They hold for this slab and coverage, and the slab's size wasn't varied for this case."], "doubts": ["Some of these results are doubtful; see the notes after them."], "reacting_bonds": {"site_and_mechanism": "at an OH bonded to one Al, with the proton of a neighbour, an OH bonded to three Al", "bonds_to_form": ["H163–C188", "In183–O170"], "bonds_to_break": ["O151–H163", "In183–C188"], "pairs_that_the_search_drew_together": ["H177–O151"], "bonds_free_to_break_or_stay": ["O170–H177"]}, "outcome": "One saddle was found on the path.", "values": [{"quantity": "barrier", "definition": "The energy of the saddle less that of the path's start.", "eV": {"r²SCAN+rVV10": 0.53, "HSE06-D3(BJ)": 0.6, "rev-vdW-DF2": 0.46, "RPBE": 0.65}, "agreement": "The slab's 3 methods with dispersion span 0.14 eV, or 26% of r²SCAN+rVV10's value.", "zero_point_term_to_add_eV": {"r²SCAN+rVV10": -0.1}}, {"quantity": "saddle's energy from the gas", "definition": "The energy of the saddle less that of the reactants apart. It's negative where the saddle lies below the gas's level.", "eV": {"r²SCAN+rVV10": -0.4, "HSE06-D3(BJ)": -0.33, "rev-vdW-DF2": -0.24, "RPBE": 0.86}, "agreement": "The slab's 3 methods with dispersion agree on the sign, and span 0.16 eV, or 40% of r²SCAN+rVV10's value. RPBE, without dispersion, has the opposite sign to r²SCAN+rVV10.", "zero_point_term_to_add_eV": {"r²SCAN+rVV10": -0.03}}, {"quantity": "reverse barrier", "definition": "The energy of the saddle less that of the path's end.", "eV": {"r²SCAN+rVV10": 1.65, "HSE06-D3(BJ)": 1.69, "rev-vdW-DF2": 1.65, "RPBE": 2.03}, "agreement": "The slab's 3 methods with dispersion span 0.04 eV, or 2% of r²SCAN+rVV10's value.", "zero_point_term_to_add_eV": {"r²SCAN+rVV10": -0.12}}, {"quantity": "largest rise", "definition": "Each method's own largest rise from one state to a later one, between the reactants and the products, among the states that it calculated. In r²SCAN+rVV10 it's from the path's start to the saddle.", "eV": {"r²SCAN+rVV10": 0.53, "HSE06-D3(BJ)": 0.6, "rev-vdW-DF2": 0.46, "RPBE": 0.86}, "agreement": "The slab's 3 methods with dispersion span 0.14 eV, or 26% of r²SCAN+rVV10's value.", "zero_point_term_to_add_eV": {"r²SCAN+rVV10": -0.1}}, {"quantity": "adsorption energy", "definition": "The energy of the path's start less that of the reactants apart. It's negative where the gas binds, before it reacts. Only places near the reacting sites were searched.", "eV": {"r²SCAN+rVV10": -0.93, "HSE06-D3(BJ)": -0.93, "rev-vdW-DF2": -0.71, "RPBE": 0.21}, "agreement": "The slab's 3 methods with dispersion agree on the sign, and span 0.22 eV, or 24% of r²SCAN+rVV10's value. RPBE, without dispersion, has the opposite sign to r²SCAN+rVV10.", "zero_point_term_to_add_eV": {"r²SCAN+rVV10": 0.07}}, {"quantity": "reaction energy", "definition": "The energy of the products apart less that of the reactants apart. It's negative where the step releases energy. The surface after was relaxed from this path's end, and may not be in its lowest form.", "eV": {"r²SCAN+rVV10": -2.5, "HSE06-D3(BJ)": -2.47, "rev-vdW-DF2": -2.32, "RPBE": -1.72}, "agreement": "The slab's 3 methods with dispersion agree on the sign, and span 0.18 eV, or 7% of r²SCAN+rVV10's value. RPBE, without dispersion, has the same sign as r²SCAN+rVV10.", "zero_point_term_to_add_eV": {"r²SCAN+rVV10": 0.05}}, {"quantity": "reaction energy before anything leaves", "definition": "The energy of the path's end less that of the reactants apart.", "eV": {"r²SCAN+rVV10": -2.06, "HSE06-D3(BJ)": -2.02, "rev-vdW-DF2": -1.9, "RPBE": -1.16}, "agreement": "The slab's 3 methods with dispersion agree on the sign, and span 0.16 eV, or 8% of r²SCAN+rVV10's value. RPBE, without dispersion, has the same sign as r²SCAN+rVV10.", "zero_point_term_to_add_eV": {"r²SCAN+rVV10": 0.09}}, {"quantity": "desorption energy of what leaves", "definition": "The energy of the products apart less that of the path's end. It includes the surface's relaxation afterwards, and no barrier to it was searched for.", "eV": {"r²SCAN+rVV10": -0.44, "HSE06-D3(BJ)": -0.46, "rev-vdW-DF2": -0.42, "RPBE": -0.56}, "agreement": "The slab's 3 methods with dispersion agree on the sign, and span 0.04 eV, or 9% of r²SCAN+rVV10's value. RPBE, without dispersion, has the same sign as r²SCAN+rVV10.", "zero_point_term_to_add_eV": {"r²SCAN+rVV10": -0.04}}], "rate_constants": {"about": "log₁₀ of rates in s⁻¹ over one saddle at one site, by harmonic transition-state theory. Each takes its method's energies, and r²SCAN+rVV10's quantum vibrations of the atoms that the zero-point terms cover, with those under 50 cm⁻¹ raised to that. The spread is that of the methods with dispersion. It isn't the whole error, since tunnelling, other paths, anharmonic motion and the other atoms' entropy are left out. None is given where a barrier is too low for the theory, or from a molecule that the method binds by under 3kT. They haven't been checked against measurements, and aren't rates of growth or etching.", "tables": [{"of": "From the gas over the saddle. It's for a free site and an ideal gas at 1 Torr, and holds while adsorbed molecules mostly desorb again. None is given where they would mostly fill the site.", "rates": [{"celsius": 100, "log10_per_second": {"r²SCAN+rVV10": null, "HSE06-D3(BJ)": 4.2, "rev-vdW-DF2": 3.1, "RPBE": -11.9}}, {"celsius": 200, "log10_per_second": {"r²SCAN+rVV10": 4.0, "HSE06-D3(BJ)": 3.2, "rev-vdW-DF2": 2.3, "RPBE": -9.5}, "spread_in_decades": 1.7}, {"celsius": 300, "log10_per_second": {"r²SCAN+rVV10": 3.2, "HSE06-D3(BJ)": 2.6, "rev-vdW-DF2": 1.8, "RPBE": -7.9}, "spread_in_decades": 1.4}, {"celsius": 400, "log10_per_second": {"r²SCAN+rVV10": 2.7, "HSE06-D3(BJ)": 2.2, "rev-vdW-DF2": 1.5, "RPBE": -6.8}, "spread_in_decades": 1.2}]}, {"of": "From the path's start over the saddle. The molecule can desorb instead, so this doesn't rank gases by how readily they react.", "rates": [{"celsius": 100, "log10_per_second": {"r²SCAN+rVV10": 6.7, "HSE06-D3(BJ)": 5.7, "rev-vdW-DF2": 7.6, "RPBE": null}, "spread_in_decades": 1.9}, {"celsius": 200, "log10_per_second": {"r²SCAN+rVV10": 7.9, "HSE06-D3(BJ)": 7.2, "rev-vdW-DF2": 8.6, "RPBE": null}, "spread_in_decades": 1.4}, {"celsius": 300, "log10_per_second": {"r²SCAN+rVV10": 8.7, "HSE06-D3(BJ)": 8.1, "rev-vdW-DF2": 9.3, "RPBE": null}, "spread_in_decades": 1.2}, {"celsius": 400, "log10_per_second": {"r²SCAN+rVV10": 9.3, "HSE06-D3(BJ)": 8.8, "rev-vdW-DF2": 9.8, "RPBE": null}, "spread_in_decades": 1.0}]}]}, "notes": ["A separate search over sites and conformers found no product of this equation alone that lies more than 0.05 eV below this path's.", "HSE06-D3(BJ)'s exact exchange is on VASP's coarser grid (PRECFOCK = Fast). "], "states": {"about": "All of these are r²SCAN+rVV10's, unless a key names another method. An atom's number is its place in the cell, and a bonded neighbour is any atom within about 1.3 times the sum of the covalent radii, which at a saddle can be a mere contact. Energies count from the surface before the step, with any arriving gas far away. An imaginary wavenumber is from DFT's curvature along a direction that the optimiser's model gave, so its size is roughly a lower limit. Stiff vibrations are the harmonic ones above 1300 cm⁻¹, of the atoms around the reacting bonds alone. A slab's gap and edges are those of the whole thin slab at its k-points, surface states and underside included, so they aren't the material's own. Where a molecule has no bound empty level, its LUMO is a state of its box. The dipole is the whole cell's, and is positive where its positive end is on top. Bader's charges are from VASP's smooth valence density, in basins that critic2 found, and in tests lay up to 0.23 e from those of our DFT code (about 6% of Si's, and 10% of H's). ", "in_order": [{"state": "the surface before the step", "is": "a minimum", "lengths_Å": {"O151–H163": 0.97, "H177–O151": 3.39, "O170–H177": 0.96}, "stiff_vibrations_per_cm": [3627, 3880], "bonded_neighbours_Å": {"O151": "H163 0.97, Al155 1.85, Al130 1.92, Al124 2.10", "H163": "O151 0.97", "O170": "H177 0.96, Al155 1.70", "H177": "O170 0.96"}, "bader_charges_e": {"O151": -1.53, "H163": 0.67, "O170": -1.45, "H177": 0.63}, "gap_eV": {"r²SCAN+rVV10": 5.72, "HSE06-D3(BJ)": 6.73}, "band_edges_from_the_vacuum_eV": {"r²SCAN+rVV10": {"highest_filled": -7.48, "lowest_empty": -1.76}, "HSE06-D3(BJ)": {"highest_filled": -8.36, "lowest_empty": -1.63}}, "dipole_e_Å": -0.02}, {"state": "the arriving gas", "is": "a molecule of InC₃H₉", "lengths_Å": {"In183–C188": 2.17}, "bonded_neighbours_Å": {"In183": "C184 2.17, C188 2.17, C192 2.17", "C188": "H189 1.09, H190 1.09, H191 1.09, In183 2.17"}, "bader_charges_e": {"In183": 1.19, "C188": -0.28}, "homo_lumo_gap_eV": {"r²SCAN+rVV10": 4.72, "HSE06-D3(BJ)": 5.37}}, {"state": "the path's start", "is": "a minimum", "energy_eV": -0.93, "lengths_Å": {"H163–C188": 2.46, "In183–O170": 2.33, "O151–H163": 0.98, "In183–C188": 2.2, "H177–O151": 3.59, "O170–H177": 0.97}, "bonded_neighbours_Å": {"O151": "H163 0.98, Al155 1.83, Al130 1.94, Al124 2.16", "H163": "O151 0.98", "O170": "H177 0.97, Al155 1.75, In183 2.33", "H177": "O170 0.97", "In183": "C184 2.17, C192 2.17, C188 2.20, O170 2.33", "C188": "H190 1.10, H191 1.10, H189 1.10, In183 2.20"}, "bader_charges_e": {"O151": -1.52, "H163": 0.65, "O170": -1.44, "H177": 0.65, "In183": 1.29, "C188": -0.39, "sum over the atoms from the gas": -0.01}, "gap_eV": {"r²SCAN+rVV10": 4.18, "HSE06-D3(BJ)": 4.88}, "dipole_e_Å": -0.13}, {"state": "the saddle", "is": "a saddle", "energy_eV": -0.4, "lengths_Å": {"H163–C188": 1.5, "In183–O170": 2.31, "O151–H163": 1.19, "In183–C188": 2.37, "H177–O151": 3.64, "O170–H177": 0.97}, "angles_deg": {"O151–H163–C188": 159, "In183–C188–H163": 128, "C188–In183–O170": 76, "H177–O170–In183": 107}, "imaginary_wavenumber_per_cm": 1054, "bonded_neighbours_Å": {"O151": "H163 1.19, Al155 1.80, Al130 1.88, Al124 2.03", "H163": "O151 1.19", "O170": "H177 0.97, Al155 1.79, In183 2.31", "H177": "O170 0.97", "In183": "C192 2.15, C184 2.15, C188 2.37, O170 2.31", "C188": "H190 1.08, H191 1.09, H189 1.09, In183 2.37"}, "bader_charges_e": {"O151": -1.56, "H163": 0.49, "O170": -1.44, "H177": 0.65, "In183": 1.29, "C188": -0.48}, "gap_eV": {"r²SCAN+rVV10": 4.39, "HSE06-D3(BJ)": 5.02}, "dipole_e_Å": 0.38}, {"state": "the path's end", "is": "a minimum", "energy_eV": -2.06, "lengths_Å": {"H163–C188": 1.1, "In183–O170": 2.15, "O151–H163": 3.37, "In183–C188": 2.9, "H177–O151": 3.35, "O170–H177": 0.97}, "bonded_neighbours_Å": {"O151": "Al155 1.72, Al130 1.80, Al124 1.88", "H163": "C188 1.10", "O170": "H177 0.97, Al155 1.82, In183 2.15", "H177": "O170 0.97", "In183": "C184 2.12, C192 2.12, O170 2.15", "C188": "H190 1.09, H189 1.09, H191 1.09, H163 1.10"}, "bader_charges_e": {"O151": -1.65, "H163": -0.01, "O170": -1.42, "H177": 0.66, "In183": 1.34, "C188": -0.09}, "gap_eV": {"r²SCAN+rVV10": 4.74, "HSE06-D3(BJ)": 5.64}, "dipole_e_Å": 1.19}, {"state": "the surface after the step", "is": "a minimum", "lengths_Å": {"In183–O170": 2.26, "H177–O151": 3.43, "O170–H177": 0.97}, "bonded_neighbours_Å": {"O151": "Al155 1.73, Al130 1.80, Al124 1.87", "O170": "H177 0.97, Al155 1.80, In183 2.26", "H177": "O170 0.97", "In183": "C184 2.13, C192 2.13, O170 2.26, O174 2.33"}, "bader_charges_e": {"O151": -1.66, "O170": -1.42, "H177": 0.64, "In183": 1.42}, "gap_eV": {"r²SCAN+rVV10": 4.98, "HSE06-D3(BJ)": 5.71}, "band_edges_from_the_vacuum_eV": {"r²SCAN+rVV10": {"highest_filled": -6.54, "lowest_empty": -1.56}, "HSE06-D3(BJ)": {"highest_filled": -7.1, "lowest_empty": -1.38}}, "dipole_e_Å": 0.63, "other_bonds_since_the_reactants": "O174–In183 formed"}, {"state": "the leaving gas", "is": "a molecule of CH₄", "lengths_Å": {"H163–C188": 1.09}, "bonded_neighbours_Å": {"H163": "C188 1.09", "C188": "H190 1.09, H163 1.09, H189 1.09, H191 1.09"}, "bader_charges_e": {"H163": -0.01, "C188": 0.06}, "homo_lumo_gap_eV": {"r²SCAN+rVV10": 9.67, "HSE06-D3(BJ)": 10.15}}]}, "structures": {"about": "Positions in Å of the reacting groups and the atoms that hold them, with the vacuum along +z. The slab is periodic in its plane, so two bonded atoms may be printed a cell apart. The minima and saddles are r²SCAN+rVV10's.", "the path's start": "Al124 6.25 3.63 14.22; Al130 8.14 1.47 14.56; O151 7.80 3.07 15.61; Al155 9.18 4.18 16.07; H163 7.21 2.98 16.37; O170 9.57 4.35 17.77; H177 10.34 3.83 18.03; In183 8.35 4.45 19.75; C184 8.16 6.60 19.95; H185 9.10 7.04 19.58; H186 8.04 6.91 20.99; H187 7.31 6.98 19.38; C188 6.75 3.30 18.77; H189 6.37 3.81 17.87; H190 5.89 3.10 19.40; H191 7.21 2.35 18.49; C192 9.80 3.24 20.82; H193 9.90 2.27 20.33; H194 10.78 3.73 20.84; H195 9.50 3.07 21.85", "the saddle": "Al124 6.27 3.61 14.29; Al130 8.13 1.50 14.58; O151 7.77 3.07 15.54; Al155 9.14 4.16 16.01; H163 7.23 2.98 16.60; O170 9.59 4.34 17.72; H177 10.43 3.90 17.89; In183 8.37 4.20 19.68; C184 7.72 6.22 20.00; H185 8.57 6.86 20.24; H186 7.01 6.28 20.83; H187 7.22 6.60 19.10; C188 6.97 3.16 18.07; H189 7.00 4.18 17.68; H190 6.02 2.77 18.40; H191 7.82 2.48 18.10; C192 9.61 2.73 20.64; H193 9.78 1.90 19.95; H194 10.57 3.16 20.93; H195 9.13 2.33 21.54", "the path's end": "Al124 6.31 3.60 14.34; Al130 8.12 1.52 14.57; O151 7.73 3.05 15.44; Al155 9.02 4.08 15.94; H163 6.45 3.65 18.50; O170 9.43 4.01 17.70; H177 10.19 3.40 17.69; In183 8.78 4.15 19.75; C184 8.18 6.18 19.88; H185 9.08 6.79 19.82; H186 7.65 6.39 20.81; H187 7.53 6.40 19.03; C188 5.99 3.38 19.46; H189 5.90 4.25 20.12; H190 5.02 2.96 19.23; H191 6.56 2.58 19.94; C192 9.47 2.26 20.45; H193 9.33 1.53 19.65; H194 10.54 2.34 20.68; H195 8.94 1.95 21.35"}, "notes_on_the_results": {"doubts": ["The products apart lie below the path's end, so the surface or the molecule has rearranged, and the desorption energy is no plain binding energy."]}, "run_times": ["search for the step's paths with the learned potential PET-MAD and D3(BJ) (195 atoms): 8,832 s on 16 vCPUs (AMD EPYC).", "first guesses at the step's saddles with the learned potential PET-MAD and D3(BJ) (195 atoms): 636 s on 16 vCPUs (AMD EPYC).", "searches for saddles and their ends with a learned potential, and not DFT, 3 runs (195 atoms): 52 to 371 s each on one shared H100.", "turning groups about their bonds, with no energies: 5 s on 4 vCPUs (AMD EPYC).", "relaxations with a learned potential, and not DFT, 2 runs (190 to 195 atoms): 71 to 87 s each on one shared H100.", "checks of the proposed structures with the learned potential PET-MAD and D3(BJ), 2 runs (195 atoms): 53 to 879 s each on 8 vCPUs (AMD EPYC).", "r²SCAN+rVV10 relaxation in VASP, with the learned potential PET-MAD choosing the steps, 10 runs (182 to 195 atoms): 424 to 2,920 s each on 32 vCPUs (AMD EPYC, Intel Xeon).", "r²SCAN+rVV10 single point in VASP, after a rough start in RPBE, 13 runs (182 to 195 atoms): 273 to 717 s each on 32 vCPUs (AMD EPYC, Intel Xeon).", "r²SCAN+rVV10 relaxation of a molecule in VASP, with the learned potential PET-MAD choosing the steps, 3 runs (5 to 13 atoms): 105 to 1,842 s each on 8 vCPUs (AMD EPYC).", "r²SCAN+rVV10 single point of a molecule in VASP, after a rough start in RPBE, 3 runs (5 to 13 atoms): 110 to 201 s each on 8 vCPUs (AMD EPYC).", "r²SCAN+rVV10 search for saddles and their ends in VASP, with the learned potential PET-MAD choosing the steps (195 atoms): 15,480 s on 32 vCPUs (AMD EPYC).", "search for the lowest product with the learned potential PET-MAD and D3(BJ) (195 atoms): 1,238 s on 16 vCPUs (AMD EPYC).", "rev-vdW-DF2 single point of a molecule in VASP, after a rough start in RPBE, 2 runs (5 to 13 atoms): 28 to 94 s each on 8 vCPUs (AMD EPYC, Intel Xeon).", "RPBE single point of a molecule in VASP, after a rough start in RPBE, 2 runs (5 to 13 atoms): 16 to 39 s each on 8 vCPUs (AMD EPYC).", "HSE06-D3(BJ) single point of a molecule in VASP, after a rough start in RPBE, 2 runs (5 to 13 atoms): 25 to 58 s each on 8 vCPUs (AMD EPYC, Intel Xeon).", "rev-vdW-DF2 single point in VASP, after a rough start in RPBE, 5 runs (182 to 195 atoms): 296 to 677 s each on 16 vCPUs (AMD EPYC, Intel Xeon).", "RPBE single point in VASP, after a rough start in RPBE, 5 runs (182 to 195 atoms): 257 to 694 s each on 16 vCPUs (AMD EPYC, Intel Xeon).", "HSE06-D3(BJ) single point in VASP, after a rough start in RPBE, 5 runs (182 to 195 atoms): 798 to 1,110 s each on 32 vCPUs (AMD EPYC, Intel Xeon).", "r²SCAN+rVV10 force constants by finite differences in VASP, 5 runs (182 to 195 atoms): 5,988 to 18,290 s each on 32 vCPUs (AMD EPYC, Intel Xeon).", "r²SCAN+rVV10 force constants by finite differences in VASP, 2 runs (5 to 13 atoms): 495 to 3,836 s each on 8 vCPUs (AMD EPYC, Intel Xeon)."]}